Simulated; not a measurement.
{"property": "adsorption energy", "adsorbate": "BMe3", "adsorbate_name": "trimethylborane", "adsorbate_formula": "C3H9B", "surface": "bare W(110)", "series": ["Adsorption of compounds of B on bare W(110), changing the ligands", "Adsorption of the compounds MMe3 on bare W(110), changing the central atom M", "Adsorption of BMe3 on the close-packed faces of bare metals, changing the metal", "Adsorption of BMe3 on the metals, nitrides and oxides that meet in selective deposition, changing the surface"], "definition": "The energy of the slab with one adsorbate, less those of the relaxed clean slab and the free adsorbate, so that a negative one means binding. It has no zero-point, thermal or spin–orbit term.", "method": "Plane-wave PAW DFT, with a dipole correction and Gaussian smearing of 0.2 eV, extrapolated to none. r²SCAN+rVV10 relaxed the slabs at a cutoff of 570 eV with a Γ-centred 3×3 mesh. rev-vdW-DF2 and vdW-DF2 each relaxed the lowest structure and its references again, with no search of its own (so a looser form may be lower in it) and with the slab scaled to its own lattice, at 510 eV (570 for vdW-DF2). The free adsorbate is in a box, at Γ with 0.01 eV of smearing, relaxed from a conformer that the learned potential OrbMol chose. The DFT code's cutoffs are the middle of a smooth edge, and its single points have its search for lower electronic states. The slab's runs have no spin.", "slab": "The slab was cut from the bulk crystal, with 4 atomic layers. The lowest 2 are held at the bulk's places. Its cell has 64 W, and one adsorbate on one side, which is 0.88 per nm².", "search": "The learned potential PET-MAD with D3 and another learned potential proposed poses from 240 starts and 48 further moves. DFT took a few steps in 6 trials, and went on to relax 2. The search was for the whole molecule, and didn't look for its reactions, whose products may lie much lower. Starts were put in contact, so a barrier may lie between the gas and a structure here.", "known_errors": "Against 16 measured energies of NH₃ and small organic molecules on Cu, Ag, Au and Pt, r²SCAN+rVV10 failed our check. It missed them by 0.22 eV on average (31% of their mean), always binding too strongly, and changes between like cases by 0.22 eV (42%). The other methods' errors in the energies were 11% in rev-vdW-DF2, 34% in vdW-DF2 and 55% in RPBE (4 cases). None of those adsorbates had B. Against the RPA on its own structures, on Cu, Ru, Mo and TiN, r²SCAN+rVV10 bound molecules more strongly by 0.42 eV on average (44%, in 38 cases), and atoms and radicals by 0.45 eV (12%, in 17). rev-vdW-DF2 did so by 21% and 13%. In 70 random cases, two searches that were at least as thorough as this one differed by over 0.05 eV in five (by up to 1.2 eV, or about 50%), and in a sixth only one of them found a minimum with the molecule whole. So a lower structure is missed in a few per cent or more. In 25 cases, 1.3 to 2 times the area moved the energy by 0.02 eV on average (1%), and 0.19 at most. On ten metallic faces two more held layers moved CO's and O's energies by 0.06 eV on average (2%), and by 0.13 at most.", "adsorption_energy_eV": {"r²SCAN+rVV10": -1.75, "rev-vdW-DF2": -1.48, "vdW-DF2": -0.07}, "agreement": "The 3 functionals agree on the sign. They span 1.68 eV, or 96% of r²SCAN+rVV10's value.", "in_r²SCAN+rVV10": {"geometry": {"about": "A bond here is a distance within 0.4 Å of the sum of two covalent radii, or 0.3 Å with H.", "binding": "Its B is bonded to 3 W of the surface; 3 of its C are each bonded to 1 W of the surface; 3 of its H are each bonded to 1 W of the surface.", "bonds_to_the_surface": {"adsorbate B (which had bonds to 3 C) to surface W": {"ang": [2.45, 2.56, 2.56], "bond_index_ICOBI": [0.29, 0.25, 0.25]}, "adsorbate C (which had bonds to 1 B and 3 H) to surface W": {"ang": [2.42, 2.44, 2.44], "bond_index_ICOBI": [0.22, 0.21, 0.21]}, "adsorbate H (which had bonds to 1 C) to surface W": {"ang": [1.97, 1.98, 1.98], "bond_index_ICOBI": [0.12, 0.11, 0.11]}}, "height_of_its_lowest_B_over_the_outermost_W_ang": 1.99, "its_most_changed_bonds_free_and_adsorbed_ang": {"B–C": [[1.567, 1.652], [1.567, 1.652], [1.568, 1.648]], "C–H": [[1.091, 1.164], [1.093, 1.156], [1.099, 1.154], [1.099, 1.091]]}, "angles_free_and_adsorbed_deg": {"at its bonded B": [[119.6, 120.1, 120.3], [109.8, 110.2, 110.2]]}, "largest_move_in_the_slab_but_for_H_ang": {"W": 0.11}, "shortest_distance_to_its_periodic_images_ang": 6.61}, "parts_of_the_energy_eV": {"straining_the_slab": 0.25, "straining_the_adsorbate": 1.89, "joining_the_two_in_those_shapes": -3.89}, "rVV10's_term_within_the_whole_eV": -0.57, "bader_charges_e": {"net_on_the_adsorbate's_atoms": -0.73, "at_its_closest_bonds_before_and_after": {"adsorbate H (which had bonds to 1 C)": [-0.02, -0.07], "adsorbate C (which had bonds to 1 B and 3 H)": [-0.67, -0.66], "adsorbate B (which had bonds to 3 C)": [2.08, 1.34], "surface W": [-0.06, 0.27]}}, "dipole_of_the_free_adsorbate_debye": 0.04, "work_function_clean_and_covered_eV": [4.99, 4.18], "d_band_centre_of_the_clean_site_from_the_fermi_level_eV": {"W": 0.0}, "structure": {"about": "In Å, from the slab's nearest atom, with z along the outward normal.", "cell_ang": [[10.951, 0.0, 0.0], [-3.65, 10.325, 0.0], [0.0, 0.0, 28.0]], "adsorbate": ["B -1.27 0.90 1.90", "C 0.01 0.00 2.42", "H -0.33 -0.85 3.01", "H 0.70 0.62 3.00", "H 0.78 -0.54 1.73", "C -2.68 0.22 2.44", "H -2.48 -0.67 3.03", "H -3.22 0.95 3.05", "H -3.57 -0.14 1.80", "C -1.14 2.45 2.44", "H -2.04 2.73 2.99", "H -1.01 3.41 1.81", "H -0.27 2.55 3.09"], "nearest_atoms_of_the_slab": ["W 0.00 0.00 0.00", "W -2.75 -0.01 0.02", "W -0.91 2.59 0.01", "W -5.49 0.00 -0.12", "W -1.83 5.18 -0.12", "W 2.75 0.01 -0.12", "W 0.91 -2.60 -0.12", "W 0.91 5.17 -0.11", "W -4.57 -2.58 -0.11", "W -3.70 2.61 -0.13", "W 1.84 2.60 -0.12", "W -1.84 -2.60 -0.12"]}}, "as_the_other_functionals_relaxed_it": {"rev-vdW-DF2": {"lattice_longer_by_percent": 0.3, "bond_from_its_B_to_W_ang": 2.46}, "vdW-DF2": {"lattice_longer_by_percent": 2.7, "binding": "Its B is bonded to 3 W of the surface; 3 of its H are each bonded to 1 W of the surface; 3 of its C are each bonded to 1 W of the surface.", "bond_from_its_B_to_W_ang": 2.63}}, "orbital_levels_from_the_vacuum_eV": {"about": "An empty level within 1.2 eV of the vacuum is left out.", "r²SCAN+rVV10": {"free_adsorbate": {"highest_filled": -7.38}}}, "runs_below": "They are those on the slab with its adsorbate, and any that ran out of memory. The references' had like inputs, and are left out with their warnings. The first steps were stopped after six on purpose, which the DFT code can call a failure.", "run_times": ["relaxations with a learned potential, and not DFT (77 atoms): 35 s on one shared H100.", "search for poses with the learned potential PET-MAD-S 1.6.0 and D3 (77 atoms): 533 s on 16 vCPUs (Intel Xeon).", "r²SCAN+rVV10 first steps from several poses in the DFT code, 2 runs (77 atoms): 759 to 2,212 s each on 8 vCPUs (AMD EPYC).", "r²SCAN+rVV10 relaxation, 2 runs (77 atoms): 378 to 780 s each on 8 vCPUs (AMD EPYC).", "run in the DFT code that needed more memory, 2 runs: 329 to 423 s each on 8 vCPUs (AMD EPYC).", "r²SCAN+rVV10 single point (77 atoms): 355 s on 16 vCPUs (AMD EPYC).", "rev-vdW-DF2 relaxation (77 atoms): 286 s on 8 vCPUs (AMD EPYC).", "rev-vdW-DF2 single point (77 atoms): 117 s on 8 vCPUs (AMD EPYC).", "vdW-DF2 relaxation (77 atoms): 457 s on 8 vCPUs (AMD EPYC).", "vdW-DF2 single point (77 atoms): 57 s on 16 vCPUs (AMD EPYC)."]}